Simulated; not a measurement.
{"title": "Diffusion of Ir through Ti₂AlC, by Al vacancies", "series": ["Guests in Ti₂AlC, on the Al site", "Ir in conducting carbides, on a metal's site"], "method": "Plane-wave PAW DFT in our DFT code, in a neutral periodic cell of the ideal crystal, of fixed size, at 0 K, with no zero-point energy or spin–orbit coupling. The learned potential PET-OMat-S 1.0 proposed starting structures, and gives none of the values. r²SCAN relaxed them with quicker settings: a 2×2×2 k-mesh, a smearing of 0.2 eV, coarser grids, larger cores for a host's late metals, and plane waves that fade out around 390 eV. r²SCAN's energies are single points at those structures, on a 6×6×5 mesh (interpolated from a coarser one) with that cutoff at 570 eV and a search for lower electronic and magnetic states, and are extrapolated from a smearing of 0.1 eV to none. PBEsol, RPBE and optB86b-vdW gave single points on the coarse mesh, with spin only where r²SCAN has moments and with those structures stretched to each one's own lattice, and take r²SCAN's correction for the mesh.", "search": "The potential found 9 forms and tried 53 paths between them. r²SCAN then made 11 relaxations, screened the saddles that could matter by single points, and made 13 climbing-image elastic bands, from bent starts. No saddle's vibrations were calculated. The search allows one vacancy, within 6.1 Å of the guest, and at most one host atom on a wrong site, so it leaves out clusters of vacancies. This is diffusion through the perfect lattice, while in a real film grain boundaries are often much faster.", "definitions": "The migration barrier is the highest saddle of the lowest path found on which the guest can travel without end, over the defect's lowest form. The pair has to travel as a whole, so the vacancy must also get round the guest, or leave it and come back. A binding energy is positive where the two attract. The activation energies are the highest saddle over the lone guest on its site, with and without the cost of making the vacancy, and hold at low temperature while few guests are paired. But where a vacancy costs less than the binding energy, most guests on these sites are paired in equilibrium, so the one with equilibrium vacancies counts from the pair, and equals the migration barrier. Clusters aren't allowed for. A guest that prefers another sort of site has to pay that difference too. A removed host atom joins its own pure element (hexagonal close-packed Ti; face-centred cubic Al; diamond), so energies for different sites aren't for one equilibrium. A relaxation volume is by how much the defect would swell the crystal at a fixed shape (which the bulk modulus also assumes), and directions are on the conventional cell's three axes.", "known_errors": "Against measurements, the main method's activation energies with equilibrium vacancies, taken at a pure element's chemical potential or midway between the two and not at these records' narrower limits, were 51% off on average (2.25 eV, and at worst 101% too high, for Mo in MoSi₂) for 10 cases in TiC, ZrC, NbC, NiAl, MoSi₂, TiSi₂, CoSi₂ and TiN, and 9 were too high. That misses our mark for the values. The other functionals erred alike. The cell's size and the search's limits explain a part. The rest, which wasn't tested, is probably that real samples are off stoichiometry, and diffuse by clusters of defects or along boundaries. So diffusion in a real film may be many decades faster. The barrier wasn't checked apart from the other terms. In tests, a final mesh 1.6 times as dense moved 9 barriers by 0.01 eV on average (0.4% of their size, and 0.03 eV at most), and 21 vacancies' formation energies by 0.03 eV on average (1.4% of their size, and 0.13 eV at most). Cells of twice the size moved 14 barriers by 0.09 eV on average (3.0% of their size, and 0.39 eV at most), and 12 vacancies' formation energies by 0.07 eV on average (2.3% of their size, and 0.29 eV at most). VASP in our DFT code's place moved 7 barriers by 0.01 eV on average (0.3% of their size, and 0.02 eV at most), and 4 vacancies' formation energies by 0.01 eV on average (0.3% of their size, and 0.02 eV at most). The search can miss a lower path or form. Of 53 routes that a test searched again, twice as hard and with other potentials, 4 ended with a saddle or a resting form over 0.1 eV lower, and 2 with one that much higher, by up to 23% of the barrier. Binding energies are less sure in proportion. The denser mesh moved 7 of them by 0.03 eV on average (9% of their size, and 0.06 eV at most), and the larger cells moved 10 by 0.04 eV (10%, and 0.14 eV at most).", "host": {"name": "Ti₂AlC", "structure": "layered MAX phase", "space_group": "P6_3/mmc (194)", "r²SCAN lattice constants, Å": [3.055, 3.055, 13.717], "r²SCAN bulk modulus, GPa": 147, "supercell": "128 sites, at least 12.22 Å from their images", "formation energy, eV per atom": {"r²SCAN": -0.83, "PBEsol": -0.77, "RPBE": -0.74, "optB86b-vdW": -0.77}, "r²SCAN mean Bader charges, e": {"Ti": 1.45, "Al": -0.82, "C": -2.07}}, "values": {"migration barrier, eV": {"r²SCAN": 0.96, "PBEsol": 0.97, "RPBE": 0.9, "optB86b-vdW": 0.89}, "vacancy's formation energy, eV": {"against pure Al": {"r²SCAN": 3.05, "PBEsol": 3.01, "RPBE": 2.76, "optB86b-vdW": 3.0}}, "activation energy with equilibrium vacancies, eV": {"against pure Al": {"r²SCAN": 3.66, "PBEsol": 3.63, "RPBE": 3.33, "optB86b-vdW": 3.57}}, "binding energy of the lowest pair, eV": {"r²SCAN": 0.35, "PBEsol": 0.36, "RPBE": 0.33, "optB86b-vdW": 0.31}, "activation energy at a fixed concentration of vacancies, eV": {"r²SCAN": 0.62, "PBEsol": 0.61, "RPBE": 0.57, "optB86b-vdW": 0.58}, "r²SCAN binding energy of a pair 5.29 Å apart, partly with the quicker settings, eV": 0.18, "the path's highest hop that moves the guest": {"in which": "the guest moves 3.34 Å", "its top over the lowest pair, eV": {"r²SCAN": 0.49, "PBEsol": 0.51, "RPBE": 0.43, "optB86b-vdW": 0.41}}, "directions": "That barrier is for travel within the (0 0 1) plane or any equivalent. No way in all three dimensions was established. A vacancy that goes further than 6.1 Å from the guest wasn't tried, and might open more directions at that barrier.", "agreement": "r²SCAN, PBEsol, RPBE and optB86b-vdW put the migration barrier from 0.89 to 0.97 eV, a spread of 8% of r²SCAN's value."}, "rates": {"about": "Each is log₁₀ of a rate in s⁻¹, as ν exp(−E/kT) with that functional's energy. ν is 3.8 THz, the frequency in a sine-shaped well of the limiting hop's r²SCAN height, length and mass. That leaves out the entropy and the number of equivalent hops, which can add two or more decades, and an error of 0.1 eV is 0.75 decades at 400 °C.", "one pair's passages over the highest saddle": {"100 °C": {"r²SCAN": -0.4, "PBEsol": -0.5, "RPBE": 0.4, "optB86b-vdW": 0.6}, "400 °C": {"r²SCAN": 5.4, "PBEsol": 5.3, "RPBE": 5.8, "optB86b-vdW": 5.9}, "800 °C": {"r²SCAN": 8.1, "PBEsol": 8.0, "RPBE": 8.4, "optB86b-vdW": 8.4}}}, "the lowest form, in r²SCAN": {"form": "The guest lies off the sites, 0.71 Å from the nearest. Empty sites: Al (0.7 Å from the guest), Al (3.7 Å from the guest).", "guest's nearest atoms' distances, Å": {"Al": [2.55, 2.55, 3.01, 3.07], "Ti": [2.72, 2.72, 2.72, 2.72, 3.24, 3.24]}, "guest's Bader charge, e": -3.04, "guest's Bader volume, Å³": 34.0, "guest's moment, μB": 0.0, "relaxation volume, Å³": -4.3, "atoms around the guest (x y z from it, Å)": "Al -2.52 -0.37 0.00; Al -0.96 2.36 0.00; Ti 0.59 1.39 -2.26; Ti 0.59 1.39 2.26; Ti -0.92 -1.22 2.25; Ti -0.92 -1.22 -2.25; Al 2.10 2.15 0.00; Al -0.90 -2.94 0.00; Ti 2.09 -1.17 2.19; Ti 2.09 -1.17 -2.19"}, "the highest saddle, in r²SCAN": {"on a hop in which": "an atom of Al moves 3.24 Å", "that atom's nearest atoms' distances, Å": {"Al": [2.62, 2.93], "Ti": [2.67, 2.67, 2.95, 2.96, 3.15, 3.15]}, "guest's nearest atoms' distances, Å": {"Al": [2.53, 2.55, 3.05, 3.06], "Ti": [2.71, 2.71, 2.72, 2.72, 3.28, 3.28]}, "guest's Bader charge, e": -2.99, "guest's Bader volume, Å³": 33.4, "guest's moment, μB": 0.0, "relaxation volume, Å³": -1.7, "atoms around the guest (x y z from it, Å)": "Al 0.98 2.33 0.00; Al 2.53 -0.34 0.00; Ti -0.60 1.38 2.25; Ti -0.60 1.38 -2.25; Ti 0.91 -1.23 -2.26; Ti 0.91 -1.23 2.26; Al 0.86 -2.93 0.00; Al -2.09 2.24 0.00; Ti -2.10 -1.25 -2.19; Ti -2.10 -1.25 2.19"}, "path": {"about": "Energies here are r²SCAN's with the quicker settings, over form A, which is the lowest with the final ones. These hops can be repeated without end, and each round advances the guest by 2.65 Å along [1 -1 0] on average.", "forms": {"A": {"energy, eV": 0.0, "form": "The guest lies off the sites, 0.71 Å from the nearest. Empty sites: Al (0.7 Å from the guest), Al (3.7 Å from the guest)."}, "B": {"energy, eV": 0.08, "form": "The guest is on a site of Al, 0.15 Å from its centre. Empty site: Al (3.2 Å from the guest)."}, "C": {"energy, eV": 0.17, "form": "The guest is on a site of Al, 0.04 Å from its centre. Empty site: Al (5.3 Å from the guest)."}}, "hops": [{"from": "A", "to": "B", "in which": "an atom of Al moves 2.96 Å", "top, eV": 0.27}, {"from": "B", "to": "C", "in which": "an atom of Al moves 3.24 Å", "top, eV": 0.93}, {"from": "C", "to": "B", "in which": "an atom of Al moves 3.24 Å", "top, eV": 0.93}, {"from": "B", "to": "B", "in which": "the guest moves 3.34 Å", "top, eV": 0.49}, {"from": "B", "to": "A", "in which": "the guest moves 0.57 Å", "top, eV": 0.08}]}, "run_times": ["r²SCAN relaxation of the perfect supercell, in our DFT code (128 atoms): 74 s on 16 vCPUs (AMD EPYC).", "r²SCAN single points at the full cutoff, on the fine mesh with a search for lower electronic states, and on the coarse mesh, in our DFT code, 8 runs (127 to 128 atoms): 35 to 108 s each on one H100.", "single points in PBEsol, RPBE, optB86b-vdW, in our DFT code, 4 runs (127 to 128 atoms): 13 to 75 s each on one H100.", "relaxations of a reference crystal or molecule in each functional, in our DFT code, 10 runs (1 to 8 atoms): 6 to 54 s each on 8 vCPUs (AMD EPYC).", "a search for forms and paths with the learned potential PET-OMat-S 1.0, which only proposes structures (127 atoms): 923 s on 8 vCPUs (AMD EPYC).", "a stretch of the search for the lowest path, which is many r²SCAN relaxations and elastic bands, in our DFT code (127 atoms): 1,386 s on one H100.", "a search for single sites' forms with the learned potential PET-OMat-S 1.0, which only proposes structures, 2 runs (127 to 128 atoms): 109 to 171 s each on 4 vCPUs (AMD EPYC, Intel Xeon).", "r²SCAN relaxations of one site, in our DFT code, 2 runs (127 to 128 atoms): 98 to 354 s each on 8 vCPUs (AMD EPYC, AMD EPYC 9755)."]}